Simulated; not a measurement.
{"formula": "BaTaS3", "space_group": "P6_3/mmc", "property": "phonon spectrum", "method": {"name": "harmonic phonons by finite displacements in r²SCAN", "program": "Our DFT code for the forces and phonopy 4.13 for the interpolation, with our own scripts for the force constants and sums", "known_error": "In our tests of r²SCAN, 11 of 136 crystals with a measured structure had an imaginary mode, and in 7 crystals whose lowest mode was at 20i to 73i cm⁻¹, VASP's lay within 9 cm⁻¹ of it."}, "notes": ["The force constants are from frozen waves at 4 distinct wavevectors, on a superlattice that is at least 11 Å across. The softest waves were calculated again with more k-points.", "The electrons are smeared by 0.15 eV, which weakens any anomaly that comes from the Fermi surface.", "The zone's boundary is listed only where a wave doubles the cell.", "In a metal an imaginary mode can depend on the functional: in our test on a compound without moments, one of about 70i cm⁻¹ in r²SCAN was a real 75 in PBEsol.", "The k-points can move a metal's low modes far: in our tests a denser mesh raised one by half in one metal, and made a large imaginary one real in another.", "The dispersion's lines are in the reciprocal axes of the conventional cell, and run from Γ up to the wave that doubles the primitive cell. A point with * is interpolated, which is least sure for the lowest branches, and can make a real mode imaginary.", "A negative frequency is an imaginary one.", "The values leave out spin–orbit coupling."], "caution": "Some of these results are doubtful; see the notes after them.", "structure": {"cell": {"a": 6.924, "c": 5.701}, "sites": [["Ba", "2c", "1/3", "2/3", 0.25], ["Ta", "2a", 0, 0, 0], ["S", "6h", 0.8305, 0.661, 0.25]], "relaxed_in": "r²SCAN", "starting_structure": "a measured one from the Crystallography Open Database"}, "values": {"has_imaginary_modes": true, "most_imaginary_frequency_cm-1": -30, "most_imaginary_at": "Γ", "highest_frequency_cm-1": 393, "optical_frequencies_at_gamma_cm-1": [-30, 51, 54, 61, 61, 62, 62, 83, 83, 93, 101, 150, 162, 162, 178, 178, 226, 226, 235, 235, 307, 307, 315, 315, 319, 343, 393], "frequencies_at_zone_boundary_cm-1": {"M": [-7, 36, 46, 46, 49, 51, 64, 73, 78, 84, 84, 85, 116, 141, 144, 154, 175, 176, 201, 226, 228, 237, 238, 310, 310, 316, 319, 339, 363, 364], "A": [46, 46, 46, 46, 51, 51, 62, 62, 62, 62, 70, 70, 130, 130, 130, 130, 134, 134, 249, 249, 249, 249, 281, 281, 312, 312, 312, 312, 366, 366], "L": [47, 47, 50, 50, 58, 58, 61, 61, 85, 85, 113, 113, 134, 134, 134, 134, 150, 150, 246, 246, 253, 253, 268, 268, 314, 314, 338, 338, 352, 352]}, "dispersion_cm-1": {"(ζ, 0, 0)": {"ζ = 0": [-30, 0, 0, 0, 51, 54, 61, 61, 62, 62, 83, 83, 93, 101, 150, 162, 162, 178, 178, 226, 226, 235, 235, 307, 307, 315, 315, 319, 343, 393], "ζ = 1/4*": [2, 26, 45, 48, 49, 53, 54, 57, 69, 76, 83, 83, 109, 117, 147, 158, 169, 178, 190, 226, 227, 236, 237, 309, 309, 315, 319, 327, 345, 385], "ζ = 1/2": [-7, 36, 46, 46, 49, 51, 64, 73, 78, 84, 84, 85, 116, 141, 144, 154, 175, 176, 201, 226, 228, 237, 238, 310, 310, 316, 319, 339, 363, 364]}, "(ζ, ζ, 0)": {"ζ = 0": [-30, 0, 0, 0, 51, 54, 61, 61, 62, 62, 83, 83, 93, 101, 150, 162, 162, 178, 178, 226, 226, 235, 235, 307, 307, 315, 315, 319, 343, 393], "ζ = 1/3*": [-10, 44, 48, 48, 50, 50, 72, 72, 75, 84, 84, 92, 119, 143, 148, 156, 156, 195, 195, 227, 227, 238, 238, 308, 313, 313, 319, 355, 357, 357], "ζ = 1/2": [-7, 36, 46, 46, 49, 51, 64, 73, 78, 84, 84, 85, 116, 141, 144, 154, 175, 176, 201, 226, 228, 237, 238, 310, 310, 316, 319, 339, 363, 364]}, "(0, 0, ζ)": {"ζ = 0": [-30, 0, 0, 0, 51, 54, 61, 61, 62, 62, 83, 83, 93, 101, 150, 162, 162, 178, 178, 226, 226, 235, 235, 307, 307, 315, 315, 319, 343, 393], "ζ = 1/4*": [11, 11, 32, 43, 52, 58, 58, 60, 60, 80, 80, 88, 95, 124, 146, 146, 150, 150, 206, 238, 238, 246, 246, 309, 309, 312, 314, 314, 351, 384], "ζ = 1/2": [46, 46, 46, 46, 51, 51, 62, 62, 62, 62, 70, 70, 130, 130, 130, 130, 134, 134, 249, 249, 249, 249, 281, 281, 312, 312, 312, 312, 366, 366]}}, "density_of_states": {"bin_width_cm-1": 20, "percent_of_modes": [1, 3, 16, 11, 8, 3, 7, 7, 4, 2, 0, 6, 8, 1, 1, 10, 4, 5, 2, 1], "percent_imaginary": "<0.1"}, "mean_frequency_cm-1": null, "zero_point_energy_meV_per_atom": null, "vibrational_entropy_J_per_K_mol_atoms": null, "isochoric_heat_capacity_J_per_K_mol_atoms": null}, "ground_state": {"method": "r²SCAN", "program": "our DFT code", "energy_above_hull_meV_per_atom": 14, "magnetic_order": "none"}, "notes_on_the_results": {"notes": ["There are imaginary modes at 2 of the 4 wavevectors that were calculated. The lowest calculated mode is 30i cm⁻¹ at Γ. It has 100% of its kinetic energy on S, and moves the atoms mostly perpendicular to c. S moves furthest. So the crystal, as calculated, would distort at 0 K, unless zero-point motion prevents it. Heat can make such a structure stable, which harmonic phonons can't show.", "The sums over the modes don't count as values, since they need every mode to be real. With every imaginary mode taken as a real one of the same size, the sums over the zone give a mean frequency of 170 cm⁻¹, a zero-point energy of 31.6 meV per atom, and at 298 K an entropy of 37.1 and a heat capacity of 23.2 J/(K·mol of atoms)."]}, "run_times": {"this_property": ["Our DFT code, r²SCAN single point (10 atoms, 640 k-points): 18 s on 4 vCPUs (AMD EPYC).", "Our DFT code, r²SCAN single point, 32 runs: from 22 s (10 atoms, 2,016 k-points) to 7.5 min (20 atoms, 1,008 k-points) on 16 vCPUs, summing to 53 min.", "phonopy, phonon spectrum and thermal properties from given force constants (10 atoms): 1 s on 4 vCPUs (Intel Xeon).", "phonopy, phonon density of states from given force constants (10 atoms): 1 s on 4 vCPUs (Intel Xeon).", "phonopy, phonon dispersion from given force constants (10 atoms): 1 s on 4 vCPUs (Intel Xeon).", "Together these used 14 vCPU-hours."]}}